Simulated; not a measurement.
{"formula": "Li3Ca2NpS6", "space_group": "C2/m", "property": "altermagnetism and spin splitting", "method": {"name": "r²SCAN", "program": "dft", "known_error": "Its classing of a given order agreed with a second analysis for all 137 antiferromagnets in our tests, so it is as sure as the calculated order and structure."}, "notes": ["These values belong to the calculated collinear order, which may well not be the real one, and another order would have others.", "In the calculated order, spins are parallel out to 6.51 Å, and opposed in all of the Np–Np pairs at 6.83 Å and in half at 6.85 Å. The real crystal's pattern can be another.", "The values leave out spin–orbit coupling.", "The remaining notes are on the crystal's structure and ground state.", "A partly filled 5f shell has several states in r²SCAN, and a calculation can end in one that is up to 0.1 eV per atom above the lowest, with another gap and another ranking of the magnetic orders.", "The moments on neptunium are the spins alone, without the orbital moment, which opposes the spin and is usually as large or larger. The real moments on neptunium, and their order, may be quite different, or they may vanish.", "r²SCAN puts the filled 5f levels of neptunium too high and the empty ones too low, so the real gap may be much wider than r²SCAN's.", "r²SCAN can choose the wrong magnetic order, or give one to a crystal that really has none."], "caution": "The crystal's structure or ground state is in some doubt; see the notes after the results.", "structure": {"cell": {"a": 6.831, "b": 11.88, "c": 6.511, "beta": 109.63}, "sites": [["Li", "2a", 0, 0, 0], ["Li", "4g", 0, 0.354, 0], ["Ca", "4h", 0, 0.1687, 0.5], ["Np", "2d", 0, 0.5, 0.5], ["S", "4i", 0.262, 0, 0.7436], ["S", "8j", 0.2368, 0.3453, 0.7516]], "relaxed_in": "r²SCAN", "starting_structure": "a calculated one from the Alexandria database"}, "values": {"is_altermagnet": false, "largest_spin_moment_within_a_sphere_μB": 2.37}, "ground_state": {"method": "r²SCAN", "program": "dft", "energy_above_hull_meV_per_atom": 40, "magnetic_order": "antiferromagnetic", "kind_of_order_is_decided_in_this_method": false}, "notes_on_the_results": {"notes": ["It isn't an altermagnet, since a translation takes one spin's atoms to the other's, which makes the two spins' bands the same at every k-point. None of the orders that were searched is one.", "The remaining notes are on the crystal's structure and ground state.", "The magnetic order is undecided, since the lowest states are too close to rank with confidence.", "The gap depends on the order: in r²SCAN and on the same k-points, another state, with a net moment of 2.0 μB per formula unit, has a gap that is 0.09 eV narrower."]}}